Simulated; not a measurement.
{"formula": "Cu2MoO4", "space_group": "Fddd", "property": "Seebeck coefficient against doping and temperature", "of": {"carriers": "holes"}, "method": {"name": "Boltzmann equation at a constant relaxation time, on HSE06's bands with spin–orbit coupling, as our own script fitted them to its levels and r²SCAN's", "program": "The DFT code and BoltzTraP2 26.3.1", "known_error": "In our only tests with gaps over 1 eV in r²SCAN, on three oxides and TiCoSb, whose gaps reach 2.2 eV, it fell short of all 14 measured coefficients, typically by a third."}, "notes": ["BoltzTraP2 interpolated the bands from 132 k-points that symmetry leaves distinct, and misses further points near the edges by about 1 meV.", "Each mass is that of one parabolic band with as many holes and the same conductivity or Seebeck coefficient.", "The values without an axis are for grains of all orientations side by side.", "While one sign of carrier conducts, the coefficient depends on how the relaxation time changes with energy, and not on its length. The second set of values has scattering in proportion to the density of states, which in doped crystals missed measurements by more, nearly always falling short, and sometimes had the wrong sign.", "The highest power factor is sought among the dopings of 10¹⁷ to 10²¹ per cm³ that give the coefficient the carriers' own sign, and leave the Fermi level within 0.5 eV of the gap.", "Doping only moves the Fermi level in the static crystal's bands, which is crude at 10²¹ per cm³. Phonon drag and polarons are left out, and whether the crystal can be so doped or so heated isn't calculated.", "The remaining notes are on the crystal's structure and ground state.", "r²SCAN binds monovalent Cu in oxides too weakly against divalent Cu and the metal, by about 0.1 eV for each Cu atom in our test against measurement. So it makes Cu₂O unstable against CuO and Cu, though the real one is stable.", "r²SCAN puts Cu's and Ag's filled d levels too high, so such a compound's gap is typically 0.8 to 1.5 eV too narrow, and can close."], "caution": "The crystal's structure or ground state is in some doubt; see the notes after the results.", "values": {"net_doping_per_cm3": [1e+18, 1e+19, 1e+20, 1e+21], "seebeck_coefficient_microvolt_per_K": {"300 K": [539, 342, 158, 44], "600 K": [629, 431, 238, 83], "900 K": [682, 484, 289, 114]}, "seebeck_coefficient_with_scattering_by_density_of_states_microvolt_per_K": {"300 K": [488, 292, 116, 14], "600 K": [574, 376, 185, 32], "900 K": [623, 425, 230, 54]}, "seebeck_coefficient_by_axis_microvolt_per_K": {"a": {"300 K": [541, 344, 159, 43], "600 K": [630, 432, 239, 83], "900 K": [683, 485, 289, 115]}, "b": {"300 K": [540, 344, 159, 43], "600 K": [630, 432, 239, 83], "900 K": [683, 485, 289, 116]}, "c": {"300 K": [537, 340, 156, 46], "600 K": [628, 430, 238, 84], "900 K": [681, 483, 288, 113]}}, "conductivity_over_relaxation_time_1e18_per_ohm_m_s": {"300 K": [0.02, 0.2, 2.0, 16], "600 K": [0.018, 0.18, 1.8, 15], "900 K": [0.016, 0.16, 1.6, 13]}, "conductivity_over_relaxation_time_by_axis_1e18_per_ohm_m_s": {"a": {"300 K": [0.015, 0.15, 1.5, 13], "600 K": [0.014, 0.14, 1.4, 12], "900 K": [0.013, 0.13, 1.2, 10]}, "b": {"300 K": [0.015, 0.15, 1.5, 12], "600 K": [0.014, 0.14, 1.4, 11], "900 K": [0.012, 0.12, 1.2, 9.7]}, "c": {"300 K": [0.029, 0.29, 2.8, 23], "600 K": [0.026, 0.26, 2.6, 21], "900 K": [0.023, 0.23, 2.2, 18]}}, "fermi_level_below_the_valence_band_top_eV": {"300 K": [-0.1, -0.04, 0.04, 0.23], "600 K": [-0.25, -0.13, 0.0, 0.21], "900 K": [-0.43, -0.25, -0.07, 0.18]}, "conductivity_mass_in_electron_masses": {"300 K": [1.4, 1.4, 1.4, 1.8], "600 K": [1.5, 1.5, 1.6, 1.9], "900 K": [1.8, 1.8, 1.8, 2.2]}, "seebeck_mass_in_electron_masses": {"300 K": [1.4, 1.4, 1.4, 1.5], "600 K": [1.4, 1.4, 1.4, 1.5], "900 K": [1.4, 1.4, 1.4, 1.4]}, "highest_power_factor_over_relaxation_time_1e10_W_per_m_K2_s": {"300 K": 4.9, "600 K": 12, "900 K": 19}, "doping_at_that_power_factor_per_cm3": {"300 K": 1e+20, "600 K": 3e+20, "900 K": 5e+20}, "seebeck_coefficient_at_that_power_factor_microvolt_per_K": {"300 K": 139, "600 K": 147, "900 K": 165}, "gap_of_these_bands_eV": 2.53}, "structure": {"origin_choice": 2, "cell": {"a": 8.917, "b": 9.26, "c": 9.949}, "sites": [["Cu", "16g", 0.125, 0.125, 0.4927], ["Mo", "8a", 0.125, 0.125, 0.125], ["O", "32h", -0.0133, 0.267, 0.4833]], "relaxed_in": "r²SCAN", "starting_structure": "a calculated one from the Open Quantum Materials Database"}, "ground_state": {"method": "r²SCAN", "program": "dft", "energy_above_hull_meV_per_atom": 52, "magnetic_order": "none"}, "notes_on_the_results": {"notes": ["The bands are r²SCAN's, corrected by a fit to HSE06's own levels at 37 k-points. Near the edges the fit misses a point that is left out of it by about 4 meV, on average.", "The bands have a gap of 2.53 eV, against a gap of 1.58 eV in r²SCAN with spin–orbit coupling.", "Within 0.3 eV of their top, the valence bands have maxima at Γ (one valley).", "The remaining notes are on the crystal's structure and ground state.", "The crystal's relaxation moved far from the starting structure."]}, "run_times": {"this_property": ["r²SCAN+SOC single point with band energies, 4 runs (14 atoms, 4×4×4 k-mesh): from 9 s (bands at 7 k-points) to 26 s (bands at 65 k-points) on 16 vCPUs (AMD EPYC), summing to 78 s.", "Gaussian-process model of a hybrid's correction to the bands, 3 runs: 1 to 2 s each on 4 vCPUs (Intel Xeon), summing to 5 s.", "HSE06+SOC single point with band energies, 2 runs (14 atoms, 16 k-points, light settings): 91 s (bands at 12 k-points) and 1.8 min (bands at 18 k-points) on 16 vCPUs (AMD EPYC).", "BoltzTraP2, band interpolation and Boltzmann transport (14 atoms, 11 bands, 132 irreducible k-points): 5 s on 4 vCPUs (Intel Xeon).", "BoltzTraP2, band interpolation and search for valleys (14 atoms, 11 bands, 132 irreducible k-points): 2 s on 4 vCPUs (Intel Xeon).", "Together these used 74 vCPU-minutes."]}}